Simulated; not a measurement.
{"formula": "Ca2CuAu", "space_group": "P2_1/m", "property": "relaxed structure and formation energy", "method": {"name": "r²SCAN", "program": "dft", "known_error": "On alloys and other crystals with few anions or none in our tests, it missed measured formation enthalpies by 0.05 eV per atom and volumes by 1.5% on average. Its competing phases and elements may have used any of our builds. Put on one zero, their energies agreed within 0.13 meV per atom in nine of ten, but about one magnetic run in fifty ended in another state."}, "notes": ["A learned potential took the relaxation's first steps, and DFT finished it. No distortion of lower symmetry was looked for, except any that an order of spins or orbitals brings, so the crystal may be unstable against one.", "The values with spin–orbit coupling rest on a further run, with no atom moved. All the others leave it out.", "The hull is built from a list of measured and predicted phases of these elements, in the same method. Most of those were relaxed by a learned potential and then loosely by DFT, which in a few left the potential's cell as it was.", "In our tests the cohesive energies of 22 transition metals missed by 0.4 eV per atom on average, and a compound carries its elements' errors in proportion.", "The states at the Fermi level are averaged over about 0.1 eV.", "A label such as Ca1 counts that element's sites, in the structure's order.", "The formation energy is relative to fcc Ca, fcc Cu and fcc Au."], "values": {"formation_energy_eV_per_atom": -0.492, "energy_above_hull_meV_per_atom": 20, "cohesive_energy_eV_per_atom": 3.36, "band_gap_eV": 0.0, "states_at_fermi_level_per_eV_per_atom": 0.55, "unenhanced_sommerfeld_coefficient_mJ_per_K2_per_mol_of_atoms": 1.31, "density_g_per_cm3": 5.78, "volume_Å3_per_atom": 24.48, "magnetic_order": "none", "formation_energy_with_spin_orbit_eV_per_atom": -0.501, "band_gap_with_spin_orbit_eV": 0.0, "states_at_fermi_level_with_spin_orbit_per_eV_per_atom": 0.55, "dimensions_of_bonding": 3, "is_polar": false, "nearest_neighbours_Å": {"Cu–Au": 2.62, "Ca–Cu": 3.06}, "neighbours": {"Ca1": "4 Cu (1 at 3.06, 2 at 3.12 and 1 at 3.16 Å), 3 Au (1 at 3.07 and 2 at 3.11 Å) and 6 Ca (2 at 3.78, 2 at 3.81 and 2 at 3.82 Å)", "Ca2": "3 Cu (1 at 3.07 and 2 at 3.12 Å), 4 Au (1 at 3.08, 2 at 3.11 and 1 at 3.15 Å) and 6 Ca (2 at 3.78, 2 at 3.80 and 2 at 3.81 Å)", "Cu": "2 Au at 2.62 Å (113° apart) and 7 Ca at 3.06 to 3.16 Å", "Au": "2 Cu at 2.62 Å (113° apart) and 7 Ca at 3.07 to 3.15 Å"}, "lowest_mixture_of_other_formulas": [{"formula": "Ca5Au3", "space_group": "I4/mcm", "share_of_atoms": 0.56, "formation_energy_eV_per_atom": -0.71, "structure_is_from": "the Materials Project"}, {"formula": "CaCu5", "space_group": "P6/mmm", "share_of_atoms": 0.3, "formation_energy_eV_per_atom": -0.115, "structure_is_from": "the Materials Project"}, {"formula": "Ca5Au2", "space_group": "C2/c", "share_of_atoms": 0.14, "formation_energy_eV_per_atom": -0.573, "structure_is_from": "the Materials Project"}], "energy_above_that_mixture_meV_per_atom": 20}, "structure": {"cell": {"a": 5.806, "b": 4.366, "c": 8.235, "beta": 110.28}, "sites": [["Ca", "2e", 0.2123, 0.25, 0.4282], ["Ca", "2e", 0.7144, 0.25, 0.9296], ["Cu", "2e", 0.65, 0.25, 0.2841], ["Au", "2e", 0.1487, 0.25, 0.7832]], "relaxed_in": "r²SCAN", "before_relaxation": {"source": "a calculated one from the Alexandria database", "space_group": "P2_1/m", "cell": {"a": 5.869, "b": 4.373, "c": 8.325, "beta": 110.23}, "sites": [["Ca", "2e", 0.2123, 0.25, 0.4287], ["Ca", "2e", 0.7133, 0.25, 0.9292], ["Cu", "2e", 0.6454, 0.25, 0.2856], ["Au", "2e", 0.1458, 0.25, 0.7841]]}}, "notes_on_the_results": {"notes": ["Another structure of this formula, one from OQMD in space group Amm2, is level with the crystal, and has nearly the same volume.", "No lower state came from starting with parallel or opposed spins."]}, "run_times": {"relaxation_and_ground_state": ["The learned potential PET-MAD, first guess at the structure, which DFT may not use (8 atoms): 10 s on 4 vCPUs (AMD EPYC).", "r²SCAN single point, 9 runs (8 atoms): from 13 s (200 k-points, light settings) to 36 s (180 k-points, spin-polarised, light settings) on 4 vCPUs (AMD EPYC), summing to 3.7 min.", "r²SCAN single point, 3 runs: from 11 s (8 atoms, 480 k-points) to 18 s (16 atoms, 100 k-points, spin-polarised, light settings) on 16 vCPUs (AMD EPYC), summing to 46 s.", "r²SCAN relaxation, 2 runs (8 atoms): 12 s (210 k-points, 5 steps) and 16 s (480 k-points, 4 steps) on 16 vCPUs (AMD EPYC).", "r²SCAN single point with band energies (8 atoms, 240 k-points, bands at 324 k-points): 15 s on 16 vCPUs (AMD EPYC).", "r²SCAN single point with density of states (8 atoms, 96 k-points, 768-point k-mesh for the density of states): 15 s on 16 vCPUs (AMD EPYC).", "r²SCAN+SOC single point with density of states (8 atoms, 96 k-points, 768-point k-mesh for the density of states): 36 s on 16 vCPUs (AMD EPYC).", "Together these used 53 vCPU-minutes."]}}